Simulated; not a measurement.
{"series": "Mo through monolayer h-BN with a single B vacancy, under biaxial tension", "what_changes": "the strain", "about": "These values are gathered from the members' own records, and the series may have further members that aren't given here. A pair of members is compared in the methods that have both. The methods disagree on it if two put it in opposite orders, each by more than any stated margin, and it's otherwise too close to tell if one is within that margin. Signs are counted likewise. A percentage is null where the mean size is within the margin. Agreement between methods doesn't show that they're right.", "quantities": [{"quantity": "the barrier for one neutral atom to pass through, from where it lands on the upper face (0 where it falls into the opening; a low one can hide a deep trap, as it leaves out the energy to get away), in eV", "methods_and_checks": ["Plane-wave PAW DFT in our DFT code, on a neutral, free-standing sheet. r²SCAN+rVV10 (in TaS₂ and NbS₂, rev-vdW-DF2) relaxed the minima and paths, which the learned potential PET-MAD-S 1.6 proposed, and the other functionals are single points at its structures. The barriers are unchecked, as we found no measured one for a metal's passage through a known opening. Against related measurements, mostly on supported sheets or bulk crystals, r²SCAN+rVV10 missed two of our marks. Taking a top under the free atom's energy plus 0.3 eV as passable, it gave 4 of 5 reported outcomes (3 of them inferred with DFT's help), but not the only one that was blocked, Au at bilayer silica. For K on graphene it gave a binding 46% (0.46 eV) stronger, and a height just over 7% lower, than those on graphite, against marks of 25% and 7%. It met our marks on 6 bond lengths in graphene's holes (1.2% off on average; 4 are EXAFS fits of N-doped carbon powders) and on adatoms' sites and magnetism (5 of 6 right, but not Co's site). The search can miss a lower path or minimum. A second one, with other random starts and twice the effort, moved 5 of 58 random cases' barriers by over 0.1 eV: one down by 0.4 eV (53%), and four up by 8 to 14%. Another learned potential led DFT to a barrier over 0.1 eV lower in 2 of 27 (by 4 to 5%), and to such a deeper minimum in 1 of 28 (by 7% of its binding). Cells about twice as large moved 10 barriers by 0.05 eV on average (1.5% of their mean, but 45% of the smallest), and their binding energies by up to 7%, though the cases that depend most on the k-mesh weren't among them. In 4 cases VASP, on the same structures, differed by up to 0.02 eV in the barrier (at most 8%) and up to 0.13 eV in the binding energy (29% of that one)."], "members": [{"member": "0%", "note": "In r²SCAN+rVV10 the opening holds the atom 9.0 eV more tightly than the perfect sheet does, so getting away costs more than passing.", "r²SCAN+rVV10": 2.22, "HSE06+rVV10": 2.19, "rev-vdW-DF2": 2.09, "RPBE": 2.12}, {"member": "2%", "note": "In r²SCAN+rVV10 the opening holds the atom 9.0 eV more tightly than the perfect sheet does, so getting away costs more than passing.", "r²SCAN+rVV10": 1.78, "HSE06+rVV10": 1.67, "rev-vdW-DF2": 1.68, "RPBE": 1.85}, {"member": "4%", "note": "In r²SCAN+rVV10 the opening holds the atom 9.2 eV more tightly than the perfect sheet does, so getting away costs more than passing.", "r²SCAN+rVV10": 1.08, "HSE06+rVV10": 0.95, "rev-vdW-DF2": 1.0, "RPBE": 1.21}, {"member": "6%", "note": "In r²SCAN+rVV10 the opening holds the atom 9.3 eV more tightly than the perfect sheet does, so getting away costs more than passing.", "r²SCAN+rVV10": 0.54, "HSE06+rVV10": 0.43, "rev-vdW-DF2": 0.45, "RPBE": 0.6}], "agreement": {"margin": 0.1, "all methods": {"on_each_member's_sign": {"agree": 4, "disagree": 0}, "on_each_pair's_order": {"agree": 6, "disagree": 0}}, "HSE06+rVV10 against r²SCAN+rVV10": {"on_each_member's_sign": {"agree": 4, "disagree": 0}, "on_each_pair's_order": {"agree": 6, "disagree": 0}, "mean_difference": -0.095, "mean_absolute_difference_as_percent_of_the_mean_size": 6.8, "mean_absolute_difference_in_changes_between_members_as_percent_of_their_mean_size": 5.2}, "rev-vdW-DF2 against r²SCAN+rVV10": {"on_each_member's_sign": {"agree": 4, "disagree": 0}, "on_each_pair's_order": {"agree": 6, "disagree": 0}, "mean_difference": -0.1, "mean_absolute_difference_as_percent_of_the_mean_size": 7.1, "mean_absolute_difference_in_changes_between_members_as_percent_of_their_mean_size": 2.8}, "RPBE against r²SCAN+rVV10": {"on_each_member's_sign": {"agree": 4, "disagree": 0}, "on_each_pair's_order": {"agree": 6, "disagree": 0}, "mean_difference": 0.04, "mean_absolute_difference_as_percent_of_the_mean_size": 6.4, "mean_absolute_difference_in_changes_between_members_as_percent_of_their_mean_size": 12.2}}}, {"quantity": "the atom's binding energy in the deepest minimum that was found at the opening with the sheet's atoms in their places, from the free atom (positive where it binds), in eV", "methods_and_checks": ["Plane-wave PAW DFT in our DFT code, on a neutral, free-standing sheet. r²SCAN+rVV10 (in TaS₂ and NbS₂, rev-vdW-DF2) relaxed the minima and paths, which the learned potential PET-MAD-S 1.6 proposed, and the other functionals are single points at its structures. The barriers are unchecked, as we found no measured one for a metal's passage through a known opening. Against related measurements, mostly on supported sheets or bulk crystals, r²SCAN+rVV10 missed two of our marks. Taking a top under the free atom's energy plus 0.3 eV as passable, it gave 4 of 5 reported outcomes (3 of them inferred with DFT's help), but not the only one that was blocked, Au at bilayer silica. For K on graphene it gave a binding 46% (0.46 eV) stronger, and a height just over 7% lower, than those on graphite, against marks of 25% and 7%. It met our marks on 6 bond lengths in graphene's holes (1.2% off on average; 4 are EXAFS fits of N-doped carbon powders) and on adatoms' sites and magnetism (5 of 6 right, but not Co's site). The search can miss a lower path or minimum. A second one, with other random starts and twice the effort, moved 5 of 58 random cases' barriers by over 0.1 eV: one down by 0.4 eV (53%), and four up by 8 to 14%. Another learned potential led DFT to a barrier over 0.1 eV lower in 2 of 27 (by 4 to 5%), and to such a deeper minimum in 1 of 28 (by 7% of its binding). Cells about twice as large moved 10 barriers by 0.05 eV on average (1.5% of their mean, but 45% of the smallest), and their binding energies by up to 7%, though the cases that depend most on the k-mesh weren't among them. In 4 cases VASP, on the same structures, differed by up to 0.02 eV in the barrier (at most 8%) and up to 0.13 eV in the binding energy (29% of that one)."], "members": [{"member": "0%", "r²SCAN+rVV10": 9.26, "HSE06+rVV10": 9.55, "rev-vdW-DF2": 9.77, "RPBE": 8.86}, {"member": "2%", "r²SCAN+rVV10": 9.29, "HSE06+rVV10": 9.58, "rev-vdW-DF2": 9.81, "RPBE": 8.73}, {"member": "4%", "r²SCAN+rVV10": 9.47, "HSE06+rVV10": 9.73, "rev-vdW-DF2": 10.01, "RPBE": 8.89}, {"member": "6%", "r²SCAN+rVV10": 9.63, "HSE06+rVV10": 9.87, "rev-vdW-DF2": 10.19, "RPBE": 9.05}], "agreement": {"margin": 0.1, "all methods": {"on_each_member's_sign": {"agree": 4, "disagree": 0}, "on_each_pair's_order": {"agree": 4, "disagree": 0, "too_close_to_tell": 2}}, "HSE06+rVV10 against r²SCAN+rVV10": {"on_each_member's_sign": {"agree": 4, "disagree": 0}, "on_each_pair's_order": {"agree": 5, "disagree": 0, "too_close_to_tell": 1}, "mean_difference": 0.27, "mean_absolute_difference_as_percent_of_the_mean_size": 2.9, "mean_absolute_difference_in_changes_between_members_as_percent_of_their_mean_size": 14.0}, "rev-vdW-DF2 against r²SCAN+rVV10": {"on_each_member's_sign": {"agree": 4, "disagree": 0}, "on_each_pair's_order": {"agree": 5, "disagree": 0, "too_close_to_tell": 1}, "mean_difference": 0.532, "mean_absolute_difference_as_percent_of_the_mean_size": 5.7, "mean_absolute_difference_in_changes_between_members_as_percent_of_their_mean_size": 13.2}, "RPBE against r²SCAN+rVV10": {"on_each_member's_sign": {"agree": 4, "disagree": 0}, "on_each_pair's_order": {"agree": 4, "disagree": 0, "too_close_to_tell": 2}, "mean_difference": -0.53, "mean_absolute_difference_as_percent_of_the_mean_size": 5.6, "mean_absolute_difference_in_changes_between_members_as_percent_of_their_mean_size": 43.4}}}]}